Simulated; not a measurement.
{"formula": "TiPd3", "space_group": "P6_3/mmc", "property": "relaxed structure and ground state", "method": {"name": "optB86b-vdW", "program": "VASP 6.6.1", "in_general": "The crystal is relaxed with density functional theory in VASP, a plane-wave PAW code, using optB86b-vdW, a nonlocal van der Waals functional, with spin. DFT starts from a learned potential's guess (PET-MAD or PET-OMat) where that lies near the starting structure, and from the starting structure too where the guess goes far. A few collinear magnetic orders are tried wherever a moment survives, and the relaxation keeps the starting symmetry unless such an order lowers it. All this is at 0 K, for perfectly ordered crystals, without zero-point energy, spin–orbit coupling or a Hubbard U. VASP gives the energies, forces and stresses, and our own optimiser moves the atoms and the cell, with the stress corrected for the finite cutoff."}, "structure": {"cell": {"a": 5.506, "c": 8.993}, "sites": [["Ti", "2a", 0, 0, 0], ["Ti", "2c", "1/3", "2/3", 0.25], ["Pd", "6g", 0.5, 0, 0], ["Pd", "6h", 0.8336, 0.6672, 0.25]], "relaxed_in": "optB86b-vdW", "starting_structure": "a calculated one from the Materials Project", "before_relaxation": {"space_group": "P6_3/mmc", "cell": {"a": 5.514, "c": 8.99}, "sites": [["Ti", "2a", 0, 0, 0], ["Ti", "2c", "1/3", "2/3", 0.25], ["Pd", "6g", 0.5, 0, 0], ["Pd", "6h", 0.8335, 0.667, 0.25]]}}, "values": {"volume_Å3_per_atom": 14.76, "density_g_per_cm3": 10.33, "formation_energy_eV_per_atom": -0.668, "band_gap_eV": 0.0, "magnetic_order": "none"}, "notes_on_the_results": {"notes": ["Relaxed TiPd₃: space group P6_3/mmc, 16 atoms in the primitive cell, 14.76 Å³ per atom, 10.33 g/cm³", "Neighbours: Ti1 has 12 Pd at 2.75 Å [cuboctahedron]. Ti2 has 12 Pd at 2.75 Å [anticuboctahedron]. Pd1 has 4 Ti at 2.75 Å and 8 Pd at 2.75 Å [cuboctahedron]. Pd2 has 8 Pd (6 at 2.75 and 2 at 2.76 Å) and 4 Ti at 2.75 Å [anticuboctahedron]. The shortest Ti–Ti distance is 3.89 Å.", "Formation energy: −0.668 eV per atom, from ω-Ti (space group P6/mmm; optB86b-vdW puts this form 11 meV per atom lower than hcp Ti) and fcc Pd (space group Fm-3m, ferromagnetic in optB86b-vdW, unlike the real metal).", "Magnetism: no moments. No lower state came from starting with parallel spins.", "Band gap (optB86b-vdW): none, so it is a metal. The density of states at the Fermi level, averaged over about 0.1 eV, is 0.34 per eV per atom."]}, "run_times": {"this_calculation": ["VASP, optB86b-vdW single point, 4 runs (16 atoms): from 2.5 min (245 k-points) to 3.3 min (144 k-points, spin-polarised, light settings) on 32 vCPUs, summing to 11 min.", "The learned potential PET-OMat, finite-difference Hessian to precondition DFT's relaxation, 2 runs (16 atoms): 8 to 9 s each on 4 vCPUs (AMD EPYC).", "VASP, optB86b-vdW relaxation, 2 runs (16 atoms, 3 steps): 6.6 min (245 k-points) and 8.1 min (144 k-points) on 32 vCPUs.", "VASP, optB86b-vdW single point with band energies (16 atoms, 245 k-points, bands at 64 k-points): 7.4 min on 32 vCPUs (AMD EPYC).", "Together these used 18 vCPU-hours."]}}